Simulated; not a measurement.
{"film": "CuAl", "face": "η₂-CuAl(001)", "precursor": "Cu(P(CH3)3)Cp", "co_reactants": ["Al(N(CH3)2)3", "H2"], "abbreviations": {"CpH": "cyclopentadiene, C5H6", "Cp": "cyclopentadienyl, C5H5"}, "about": "A calculated cycle of thermal atomic layer deposition (ALD), in growth on one face of the film itself, so it says nothing of nucleation on another material. Its values are calculated, and use a measurement only where they say so. The precursor and the process may never have been tried, and volatility wasn't calculated. * marks an adsorbed species, (g) a gas and (s) a solid. Formulas show which atoms are joined, and no multiple bonds.", "caveat": "In rev-vdW-DF2's tests of this slab with Cl, CO and an adatom, a finer k-mesh than the energies' moved an energy of adsorption by up to 0.02 eV (1.6%), a wider cell (where the site was the same) by 0.01 eV (1.1%), and more held layers by 0.05 eV (3.6%), where the percentages are of those energies' mean size. The film is taken to be this form of the crystal, though it may grow in another, or be amorphous.", "series": ["Thermal ALD on η₂-CuAl(001) with Al(N(CH3)2)3 and then H2, in which the metal's precursor changes", "Thermal ALD on η₂-CuAl(001) from Cu(P(CH3)3)Cp, in which the co-reactant changes", "Thermal ALD from Cu(P(CH3)3)Cp and Al(N(CH3)2)3 and then H2, in which the film or its face changes"], "conditions": "Cu(P(CH3)3)Cp at 10 Pa for 2 s, then Al(N(CH3)2)3 at 100 Pa for 10 s, then H2 at 100 Pa for 10 s, each followed by 5 s in vacuum. Single Al(N(CH3)2)3 units are in equilibrium with larger molecules, which are taken to land as such units with no barrier.", "method": {"slab": "The slab was cut from the crystal at rev-vdW-DF2's lattice (a = 12.064, b = 4.085, c = 6.914 Å), and is 11.3 Å thick, with its lowest 70% of atoms held and Al and Cu outermost. That cell is monoclinic, with β = 124.9°. In rev-vdW-DF2 it had the lowest surface energy of 43 endings of 6 low-index faces that aren't polar, each in its smallest cell, at chemical potentials midway between those of the film's equilibria with its two neighbouring solids.", "dft": "Plane-wave PAW DFT in our DFT code. Each adsorbed fragment and each step was calculated alone on a slab about 11 to 14 Å wide. Learned potentials proposed poses and paths, and rev-vdW-DF2 gave the structures and the adsorbates' harmonic vibrations. r²SCAN+rVV10, optB88-vdW and RPBE are single points on those. optB88-vdW is close kin to rev-vdW-DF2, so their agreement shows little. RPBE has no dispersion, and can leave a molecule unbound on those structures, which acts as a false barrier to its landing, so its kinetics means little for bulky precursors.", "network": "The steps were listed by rule: the loss of each ligand, the scissions of small fragments, chosen transfers of H and of ligands, and the ways to volatile products. A step outside that list may be faster. A metal complex or silane that any of our cycles doses is taken only in the pose in which it lands, even where a step makes it on the face. Some have a form that is lower by 0.2 to about 2 eV, so such a step can be far too slow. A larger ligand breaks down only by the one or two routes that a rough search with the learned potential PET-MAD found easiest, and takes H in one order. That choice matters: for one Ru precursor, adding other cycles' carbon fragments cut the growth 7 to 600 times, and the precursor's own deposition thousands of times. The co-reactant by itself runs on all this cycle's steps, which depend on the precursor's ligands, so its own deposit, and whether growth counts as self-limited, can differ greatly between cycles on one face.", "rates": "Harmonic transition-state theory, on the adsorbates' own modes less a saddle's lowest, with those under 50 cm⁻¹ raised to that, and ideal gases with their full entropy. There's no tunnelling, and equivalent paths count once. Diffusion and a molecule's landing in its adsorbed state are assumed to have no barrier. An atom joins or leaves a solid, with no barrier, as a bare adatom. On a flat face a lone one usually lies well above the solid, so the last ligand may leave more easily at a real step or island. A metal atom can also do so with one of the face's O, as at a kink, and in a further run with one halogen. Either can give etching, which may or may not be real. Where DFT's layers of a compound film's own elements, or of Al or Zn, gather into islands, atoms also pass straight between those and the solids, which can speed etching as well as growth, though a step's values are a lone adatom's. Other atoms first have to leave theirs.", "simulation": "Our own mean-field rate equations, with 15 sites a nm² and nothing fitted to measurements, ran from the clean face for up to 100 cycles. Residues can go on building up for thousands, so even a growth that isn't marked as still changing may later fall, or stop. By-products never return, one with a metal, Si or B but no C or H leaves no faster than its vapour pressure in that functional allows (where it isn't also a reactant, and the calculated solids and 100 Pa of O2 can make it up; RPBE's is often many powers of ten above the others', and can give false etching), and the face keeps its structure. In a cycle, residues stay on top and block the face, and a solid that their chemical potentials favour is only noted. The precursor was also run by itself, on the steps that all its cycles on this face share, and once more with its metal's carbides, nitrides, oxides and phosphides free to grow and one atomic layer of the film within reach. Any carbon of its own can also become graphite, with no barrier, in a third such run, and in no other. In those three its own O, and its N except on a nitride, are crowded as its other fragments are. No other solid has a surface of its own, so the model can miss the growth of an oxide that ends a real window. The cycles ended sooner only where they repeated exactly, or were very slow to integrate. Any others are marked as still changing if their deposit varied by over 5% plus 0.005 atoms a nm² in the last 30, unless they swing. A swing's mean can depend on the time steps. The metal and each calculated compound of the film's two elements can grow, with no barrier to nucleation or to mixing, though a bare metal atom reaches a compound only through its pure solid, and one atomic layer of the earlier film can react in each cycle, or in the whole of a reactant's run by itself. Many windows rest on that depth. Bare foreign adatoms that are under 1e-20 a site name no solid, unless the face also holds islands of them, or bare carbon chains.", "crowding": "A fragment's binding weakens as in DFT's layers of it, or of one with the same two or more atoms other than H, and steeply beyond the densest, which a small cell can make too sharp for a large ligand. Any other, and NH3, is raised by the layer's spreading pressure times its van der Waals footprint, and if it's volatile by at most its binding. Any attraction in DFT's layers is left out, unless single atoms gather into islands. A gas with a calculated vapour pressure counts as volatile above 1e-4 Pa, a sharp switch that can itself start or stop the growth. Only this cycle's own layers lend their curves, so another cycle on this face may crowd the same fragment differently. A molecule that may lie on top of the layer takes almost no room, so one that evaporates slowly can pile up past a layer. A metal complex's saddle is raised as its reactants are, and any other by the mean of its two sides. There are no hydrogen bonds between unlike species, so NH3 and H2O are hindered too much. In 5678 of our rev-vdW-DF2 calculations of a fragment or a saddle in a layer of another, made after this rule was chosen, the mean rise was 0.52 eV, and 0.80 eV by this rule, whose mean error was 0.50 eV (77% of the rises' mean size). 40% of those layers were of O, CO, Cl or F, and 75% on pure metals. A full layer can jam, since a step's products need their whole size in it, which can give a false lack of growth. Growth can be very sensitive to those sizes: making one residue 7% smaller cut one cycle's a hundredfold, and giving fragments that differ only in H their own sizes, in place of one, moved some onsets by over 200 K, in several functionals alike. The model also assumes that H crowds only H, that bare metal atoms crowd only each other, that a co-reactant's own O, N, halogen, Si, B, Al or Zn species crowd only each other (but for O beside a halide or oxide precursor), and that all the rest crowd each other. In DFT's layers those groups do crowd each other. The assumption stands in for a real layer's defects and for reactions on top of it, so the groups' amounts can add up to more than a real face holds. One further run has a single group. Where a layer was calculated in two cells, and its lone fragment binds more strongly in the wider one than in the narrower, that gain is left out, as is any smaller repulsion."}, "checks_against_measurements": ["This model missed our pass mark against published processes (70% of each outcome right, and temperatures within 50 K, better than guessing their median and 75% in order). So did an earlier version, whose cases guided its changes. It ran at its own doses, on flat faces, and is fitted to no case, but wasn't built blind to any. Growth counted, self-limited or not, at any temperature that the paper tried, unless one foreign solid stayed favoured. The figures are rev-vdW-DF2's. Its new cases are too few for a pass. Of 6 processes that grew the metal, it grew it in 3, but all of those are just old cases with one more dose. In 6 that grew an oxide or a nitride, it grew no metal, but nothing else either. For 7 precursors, its temperatures of decomposition were a mean 219 K from the published ones (42% of the absolute temperature; +162 K with its sign), or 120 K (23%; +40 K) if their carbon can become graphite, against 85 K for guessing their median. Many of the published ones are only upper bounds, and one is disputed. On the old cases, which are no test of the changes, it grew the metal in 19 of the 24 that did (RPBE in 4, and rev-vdW-DF2 in 2 if every adsorbate crowds every other), and wrongly in 3 of the 11 that didn't. It was off by 78 K (16%; +58 K) in 18 lowest reported temperatures of growth, against 47 K for guessing, and by 267 K (50%; +255 K) in 8 of decomposition, or 126 K (24%; +37 K) with graphite, against 86 K. Temperatures outside 50 to 650 °C count as those ends, and without graphite 9 of the 15 precursors didn't decompose below 650 °C. Most of the processes that grew the metal burn the ligands of Ru, Rh or Ir, and none confirms the model's growth from a chloride, or of a silicide or an aluminide.", "The model also missed our pass mark on published processes for Co, Cu, Ni, Pt, W and four nitrides, with no silicide or aluminide among them. They were listed beforehand, but the model was then changed after runs on closely related cycles, and a few weren't calculated. In rev-vdW-DF2 it grew the metal in 13 of 15 that did (7 if every adsorbate crowds every other, and 4 in RPBE), though two of those were only a Cu precursor's own decomposition. The count stayed at 13 until more of nitrogen's steps were added, which made it 14, but that came after these results had been seen, so the gain is no test. It grew the metal in just 2 of 12 more that had been set aside as poorer tests. It grew a conducting nitride in 2 of 10 that did, and only from 450 °C. Of 28 that gave an oxide, another nitride or nothing, it wrongly grew the conductor in 11 (4 with that crowding), and nothing in 14. With O₂ or O₃ as the only co-reactant, all 12 processes of Co, Cu, Ni and W really gave oxides, but it gave the metal in 7. It was off by a mean 122 K (23% of the absolute temperature; +89 K with its sign) in 11 lowest reported temperatures of growth, most of all on the nitrides, against 79 K for guessing their median. In 11 temperatures of decomposition, many only bounds and none on Cu or Ni, it was off by 264 K (51%; +264 K), or 135 K (26%; +84 K) with graphite, against 66 K. Those figures count as 650 °C the 2 that didn't grow below that, and the 7 that didn't decompose (1 with graphite).", "Against the tabulated enthalpies of 26 whole reactions of 12 precursors (halides, carbonyls and RuO₄), for each molecule of precursor, the mean absolute error was 1.57 eV (47% of the mean size) in rev-vdW-DF2, 1.59 (47%) in r²SCAN+rVV10, 1.94 (57%) in optB88-vdW and 1.76 (52%) in RPBE. Every one was too far uphill in every method, so the methods' spread doesn't show this error. VASP repeated three of them in all but RPBE, and was a further 0.05 to 0.36 eV uphill (2% to 13% of the error). In rev-vdW-DF2, 93 differences between them of over 0.3 eV (5.1 on average) were 15% off, and 95% had the right sign. So rev-vdW-DF2 missed our pass mark (0.5 eV and 15%). For 3 that burn two precursors' ligands, the mean absolute error was 5.53 eV (8.9% of the mean size) in rev-vdW-DF2, 4.46 (7.1%) in r²SCAN+rVV10, 5.67 (9.1%) in optB88-vdW and 4.88 (7.8%) in RPBE. So rev-vdW-DF2 missed our pass mark (the same).", "Against 15 barriers of small molecules on Ru, Rh, Ir and NiAl, derived from measurements (three are those of functionals that match molecular beams, one of them RPBE), the mean absolute error was 0.41 eV (46% of the mean size) in rev-vdW-DF2, 0.50 (55%) in r²SCAN+rVV10, 0.35 (39%) in optB88-vdW and 0.16 (18%) in RPBE. On average rev-vdW-DF2 put the 7 from the gas 0.56 eV (77%) too low, the 5 splittings on the surface 0.29 eV (31%) too low and the 3 recombinations 0.28 eV (22%) too high. In rev-vdW-DF2, 29 differences between them of over 0.2 eV (0.87 on average) were 58% off, and 86% had the right sign. So rev-vdW-DF2 missed our pass mark (0.2 eV and 25%, with differences under 50% off and 85% right in sign). RPBE met it. Trends between faces are barely tested. No measured case had a halogen, a precursor or a large ligand, or was on Mo or a silicide.", "Against 9 binding energies of H, O and small molecules on Ru, Rh and Ir, derived from measurements, the mean absolute error was 0.33 eV (29% of the mean size) in rev-vdW-DF2, 0.49 (43%) in r²SCAN+rVV10, 0.33 (29%) in optB88-vdW and 0.29 (25%) in RPBE. In rev-vdW-DF2, all of them were too strong. RPBE's error is mostly that of NH₃ and two alkanes, which it binds too weakly or not at all. In rev-vdW-DF2, 7 differences between them of over 0.2 eV (0.61 on average) were 25% off, and 100% had the right sign. So rev-vdW-DF2 missed our pass mark (0.2 eV and 25%, with differences under 50% off and 85% right in sign). Trends between faces are barely tested. No measured case had a halogen, a precursor or a large ligand, or was on Mo or a compound."], "this_network": {"fragments": 93, "steps": {"with a saddle": 126, "with no saddle on their lowest proposed path": 3, "with an estimated top": 1}, "layers": 18}, "how_steps_are_given": "Each functional's list is the reaction energy and the barrier (electronic, in eV), and log10 of the rate constant per second at 200, 300 and 400 °C. All are for the bare face, and count from reactants that lie apart, so crowding changes them. A rate is the constant times each reactant's coverage, and a landing's is for one site at its dose's pressure. The bonds and the prefactor are rev-vdW-DF2's, and the prefactor goes with the electronic barrier at 300 °C. The lists of fastest steps rank only scissions, chosen transfers and desorption, and not additions or most other reverse steps, which may be faster.", "cycle": {"simulation": "rev-vdW-DF2's at 75 °C", "outcome": "self-limited growth, off the film's composition", "its last cycle's balance for each Cu atom, to two figures, without traces but with side reactions, which an endless supply of gas can make huge": "0.18 [Al(N(CH3)2)3]2(g) + Cu(P(CH3)3)Cp(g) + 0.14 H2(g) → 0.015 Cu3Al(s) + 0.95 Cu(s) + 0.34 Al(N(CH3)2)2Cp(g) + 0.66 CpH(g) + P(CH3)3(g) + 0.39 CH3NCH2(g)", "doubt": "For its gases to leave at 75 °C, the model's crowding has to weaken their binding: Al(N(CH3)2)2Cp's by at least 1.6 eV. On a real face they may stay, or react in another way.", "route": "One closed route along that cycle's net flows, for one unit of Cu. Others run beside it, so its net reaction needn't be the balance.", "net": {"reaction": "1/8 [Al(N(CH3)2)3]2(g) + Cu(P(CH3)3)Cp(g) + 1/4 H2(g) → Cu(s) + 1/4 Al(N(CH3)2)2Cp(g) + 3/4 CpH(g) + P(CH3)3(g) + 1/4 CH3NCH2(g)", "electronic energy, and free energy at 200, 300 and 400 °C with each gas at 1 bar, in eV": {"rev-vdW-DF2": [0.22, -0.45, -0.58, -0.7], "r²SCAN+rVV10": [0.31, -0.36, -0.48, -0.61], "optB88-vdW": [0.21, -0.46, -0.58, -0.71], "RPBE": [0.07, -0.6, -0.73, -0.85]}, "agreement": "The functionals agree on the sign at 300 °C, where they differ by up to 0.25 eV, or 42% of its mean size.", "by_other_methods": {"about": "Enthalpy at 298 K, partly from measurement. The gases and the solid's free atoms are in each method, in Gaussians, with rev-vdW-DF2's vibrations. The atoms condense by their elements' measured enthalpies of sublimation (CRC Handbook, 2000), and a compound forms from its elements in rev-vdW-DF2. It has no spin–orbit coupling, whose lowering of a heavy atom would put deposition further downhill. No rate or simulation uses it. Against the tabulated enthalpies of 12 reductions of gaseous halides and oxides by H₂, the mean absolute error was 0.46 eV (20% of the mean size) in ωB97M-V, 0.55 (23%) in ωB97M(2) and 0.35 (15%) in CCSD(T). So ωB97M-V missed our pass mark (0.5 eV and 15%). On the 26 reactions by which the slabs' methods were checked, the mean absolute error was 0.72 eV (21% of the mean size) in ωB97M-V, 0.85 (25%) in ωB97M(2) and 0.32 (9.4%) in CCSD(T). On the 3 that burn ligands, the mean absolute error was 1.68 eV (2.7% of the mean size) in ωB97M-V, 1.68 (2.7%) in ωB97M(2) and 0.32 (2.1%) in CCSD(T) (on the 1 that gave a value). No scored case had Rh or Ir.", "enthalpy_at_25_°C_eV": {"ωB97M-V": 0.32, "ωB97M(2)": 0.85}}}, "doses": [{"dose": "Cu(P(CH3)3)Cp", "sum": "Cu(P(CH3)3)Cp(g) + 1/4 AlH(N(CH3)2)2* + 1/4 CH3NCH2* → Cu(s) + 1/4 Al(N(CH3)2)2Cp(g) + 1/4 CpH(g) + P(CH3)3(g) + 1/2 (Cp)* + 1/4 CH3NCH2(g)", "steps": [{"step": "Cu(P(CH3)3)Cp(g) → Cu(P(CH3)3)(Cp)*", "rev-vdW-DF2": [-1.92, 0.0, 3.8, 3.7, 3.7], "r²SCAN+rVV10": [-2.04, 0.0, 3.8, 3.7, 3.7], "optB88-vdW": [-2.07, 0.0, 3.8, 3.7, 3.7], "RPBE": [-0.37, 0.0, 1.8, 1.3, 1.0]}, {"step": "Cu(P(CH3)3)(Cp)* → Cu(Cp)* + P(CH3)3*", "rev-vdW-DF2": [-0.53, 0.11, 11.2, 11.4, 11.6], "r²SCAN+rVV10": [-0.66, 0.15, 10.8, 11.1, 11.3], "optB88-vdW": [-0.48, 0.09, 11.4, 11.6, 11.7], "RPBE": [-0.73, 0.21, 10.2, 10.6, 10.8], "bonds_at_the_saddle": "Cu–P 2.59 Å", "log10_prefactor": 12.4}, {"step": "AlH(N(CH3)2)2* → Al(N(CH3)2)2* + H*", "times": "1/4", "rev-vdW-DF2": [0.25, 0.73, 6.1, 7.4, 8.3], "r²SCAN+rVV10": [0.44, 0.86, 4.7, 6.2, 7.3], "optB88-vdW": [0.19, 0.75, 5.9, 7.3, 8.2], "RPBE": [0.29, 0.77, 5.7, 7.1, 8.0], "bonds_at_the_saddle": "Al–H 3.09 Å", "log10_prefactor": 13.8}, {"step": "Cu(Cp)* → Cu* + (Cp)*", "rev-vdW-DF2": [0.07, 0.45, 7.4, 8.2, 8.8], "r²SCAN+rVV10": [0.45, 0.76, 4.2, 5.5, 6.5], "optB88-vdW": [-0.06, 0.34, 8.6, 9.2, 9.6], "RPBE": [0.24, 0.64, 5.5, 6.6, 7.4], "bonds_at_the_saddle": "Cu–C 2.72 Å", "log10_prefactor": 12.2}, {"step": "Al(N(CH3)2)2* + (Cp)* → Al(N(CH3)2)2(Cp)*", "times": "1/4", "rev-vdW-DF2": [0.32, 1.13, 0.9, 3.0, 4.5], "r²SCAN+rVV10": [0.35, 1.13, 0.9, 3.0, 4.5], "optB88-vdW": [0.27, 1.11, 1.1, 3.1, 4.6], "RPBE": [0.59, 1.06, 1.7, 3.6, 5.0], "bonds_at_the_saddle": "Al–C 2.93 Å", "log10_prefactor": 12.9}, {"step": "Al(N(CH3)2)2(Cp)* → Al(N(CH3)2)2Cp(g)", "times": "1/4", "rev-vdW-DF2": [3.23, 3.23, -11.7, -5.8, -1.7], "r²SCAN+rVV10": [3.35, 3.35, -13.1, -6.9, -2.6], "optB88-vdW": [3.39, 3.39, -13.5, -7.3, -2.9], "RPBE": [1.01, 1.01, 11.9, 13.1, 13.1], "log10_prefactor": 22.6}, {"step": "(Cp)* + H* → CpH*", "times": "1/4", "rev-vdW-DF2": [-0.22, 0.65, 5.3, 6.4, 7.2], "r²SCAN+rVV10": [-0.29, 0.68, 5.0, 6.2, 7.0], "optB88-vdW": [-0.17, 0.67, 5.2, 6.3, 7.2], "RPBE": [-0.17, 0.65, 5.4, 6.5, 7.3], "bonds_at_the_saddle": "C–H 1.70 Å", "log10_prefactor": 12.2}, {"step": "CpH* → CpH(g)", "times": "1/4", "rev-vdW-DF2": [1.64, 1.64, 1.1, 4.0, 6.1], "r²SCAN+rVV10": [1.73, 1.73, 0.2, 3.3, 5.4], "optB88-vdW": [1.73, 1.73, 0.2, 3.3, 5.4], "RPBE": [0.63, 0.63, 11.9, 13.0, 13.1], "log10_prefactor": 18.5}, {"step": "P(CH3)3* → P(CH3)3(g)", "rev-vdW-DF2": [1.37, 1.37, 2.6, 5.0, 6.5], "r²SCAN+rVV10": [1.52, 1.52, 1.0, 3.6, 5.4], "optB88-vdW": [1.42, 1.42, 2.0, 4.5, 6.1], "RPBE": [0.62, 0.62, 10.6, 11.5, 12.1], "log10_prefactor": 17.0}, {"step": "CH3NCH2* → CH3NCH2(g)", "times": "1/4", "rev-vdW-DF2": [2.05, 2.05, -3.1, 0.5, 3.1], "r²SCAN+rVV10": [2.06, 2.06, -3.2, 0.5, 3.1], "optB88-vdW": [2.19, 2.19, -4.5, -0.6, 2.1], "RPBE": [1.2, 1.2, 6.0, 8.0, 9.5], "log10_prefactor": 18.6}, {"step": "Cu* → Cu(s)", "reaction_energy_eV": {"rev-vdW-DF2": -0.56, "r²SCAN+rVV10": -0.84, "optB88-vdW": -0.5, "RPBE": -0.47}}]}, {"dose": "Al(N(CH3)2)3", "sum": "1/8 [Al(N(CH3)2)3]2(g) + 1/2 (Cp)* → 1/4 Al(N(CH3)2)2* + 1/2 CpH(g) + 1/4 CH3NCH*", "steps": [{"step": "[Al(N(CH3)2)3]2(g) → 2 Al(N(CH3)2)3*", "times": "1/8", "rev-vdW-DF2": [-4.14, 0.0, 4.7, 4.6, 4.3], "r²SCAN+rVV10": [-4.46, 0.0, 4.7, 4.6, 4.5], "optB88-vdW": [-4.27, 0.0, 4.7, 4.6, 4.5], "RPBE": [-1.81, 0.0, -0.3, -1.7, -2.7]}, {"step": "Al(N(CH3)2)3* → Al(N(CH3)2)2* + N(CH3)2*", "times": "1/4", "rev-vdW-DF2": [-0.33, 0.92, 4.0, 5.6, 6.8], "r²SCAN+rVV10": [-0.21, 1.09, 2.2, 4.2, 5.6], "optB88-vdW": [-0.31, 0.91, 4.0, 5.7, 6.9], "RPBE": [-0.16, 0.78, 5.5, 6.9, 7.9], "bonds_at_the_saddle": "Al–N 3.56 Å", "log10_prefactor": 13.7}, {"step": "N(CH3)2* → CH3NCH2* + H*", "times": "1/4", "rev-vdW-DF2": [0.13, 0.82, 5.5, 6.9, 7.8], "r²SCAN+rVV10": [0.24, 0.82, 5.6, 6.9, 7.9], "optB88-vdW": [0.02, 0.81, 5.7, 7.0, 8.0], "RPBE": [0.24, 0.82, 5.6, 6.9, 7.9], "bonds_at_the_saddle": "C–H 1.97 Å", "log10_prefactor": 14.1}, {"step": "CH3NCH2* → CH3NCH* + H*", "times": "1/4", "rev-vdW-DF2": [0.34, 0.6, 8.5, 9.4, 10.0], "r²SCAN+rVV10": [0.31, 0.6, 8.5, 9.4, 10.0], "optB88-vdW": [0.29, 0.61, 8.4, 9.3, 10.0], "RPBE": [0.21, 0.54, 9.1, 9.9, 10.5], "bonds_at_the_saddle": "C–H 1.66 Å", "log10_prefactor": 14.7}, {"step": "(Cp)* + H* → CpH*", "times": "1/2", "values": "as above"}, {"step": "CpH* → CpH(g)", "times": "1/2", "values": "as above"}]}, {"dose": "H2", "sum": "1/4 Al(N(CH3)2)2* + 1/4 CH3NCH* + 1/4 H2(g) → 1/4 AlH(N(CH3)2)2* + 1/4 CH3NCH2*", "steps": [{"step": "H2(g) → H2*", "times": "1/4", "rev-vdW-DF2": [-0.05, 0.0, 5.8, 5.7, 5.7], "r²SCAN+rVV10": [-0.05, 0.0, 5.8, 5.7, 5.7], "optB88-vdW": [-0.06, 0.0, 5.8, 5.7, 5.7], "RPBE": [0.01, 0.01, 5.8, 5.7, 5.7]}, {"step": "H2* → 2 H*", "times": "1/4", "rev-vdW-DF2": [-0.36, 0.49, 6.2, 6.9, 7.3], "r²SCAN+rVV10": [-0.34, 0.64, 4.6, 5.6, 6.2], "optB88-vdW": [-0.46, 0.47, 6.5, 7.1, 7.5], "RPBE": [-0.26, 0.63, 4.7, 5.7, 6.3], "bonds_at_the_saddle": "H–H 0.97 Å", "log10_prefactor": 11.2}, {"step": "Al(N(CH3)2)2* + H* → AlH(N(CH3)2)2*", "times": "1/4", "rev-vdW-DF2": [-0.25, 0.48, 8.2, 9.1, 9.7], "r²SCAN+rVV10": [-0.44, 0.43, 8.8, 9.5, 10.1], "optB88-vdW": [-0.19, 0.56, 7.4, 8.4, 9.1], "RPBE": [-0.29, 0.48, 8.2, 9.1, 9.7], "bonds_at_the_saddle": "Al–H 3.09 Å", "log10_prefactor": 13.3}, {"step": "CH3NCH* + H* → CH3NCH2*", "times": "1/4", "rev-vdW-DF2": [-0.34, 0.27, 9.9, 10.4, 10.7], "r²SCAN+rVV10": [-0.31, 0.29, 9.7, 10.2, 10.5], "optB88-vdW": [-0.29, 0.31, 9.4, 10.0, 10.4], "RPBE": [-0.21, 0.33, 9.2, 9.8, 10.2], "bonds_at_the_saddle": "C–H 1.66 Å", "log10_prefactor": 12.7}]}]}, "competing_reactions": {"fastest_steps_of_each_reactant_and_ligand": {"Cu(P(CH3)3)(Cp)*": [{"step": "Cu(P(CH3)3)(Cp)* → Cu(P(CH3)3)* + (Cp)*", "note": "Its lowest proposed path had no saddle. Any further barrier is the height of a pose on that path over the lowest one.", "rev-vdW-DF2": [-0.8, 0.0, 13.0, 13.1, 13.1], "r²SCAN+rVV10": [-0.7, 0.0, 13.0, 13.1, 13.1], "optB88-vdW": [-0.82, 0.0, 13.0, 13.1, 13.1], "RPBE": [-0.92, 0.0, 13.0, 13.1, 13.1], "log10_prefactor": 13.1}, {"step": "Cu(P(CH3)3)(Cp)* → Cu(Cp)* + P(CH3)3*", "values": "as above"}, {"step": "Cu(P(CH3)3)(Cp)* + H* → Cu(P(CH3)3)* + CpH*", "note": "Its top is the highest of several saddles.", "rev-vdW-DF2": [-1.02, 0.64, 6.3, 7.4, 8.1], "r²SCAN+rVV10": [-0.99, 0.71, 5.5, 6.7, 7.6], "optB88-vdW": [-0.99, 0.63, 6.4, 7.4, 8.2], "RPBE": [-1.08, 0.6, 6.7, 7.7, 8.4], "bonds_at_the_saddle": "Cu–C 2.48 Å, C–H 1.68 Å", "log10_prefactor": 13.0}, {"step": "Cu(P(CH3)3)(Cp)* → Cu(P(CH3)3)Cp(g)", "rev-vdW-DF2": [1.92, 1.92, -1.5, 1.9, 4.2], "r²SCAN+rVV10": [2.04, 2.04, -2.8, 0.8, 3.4], "optB88-vdW": [2.07, 2.07, -3.1, 0.6, 3.1], "RPBE": [0.37, 0.37, 13.0, 13.1, 13.1], "log10_prefactor": 18.8}], "Al(N(CH3)2)3*": [{"step": "Al(N(CH3)2)3* → Al(N(CH3)2)2* + N(CH3)2*", "values": "as above"}, {"step": "Al(N(CH3)2)3* → Al(N(CH3)2)3(g)", "rev-vdW-DF2": [3.02, 3.02, -12.4, -6.9, -3.1], "r²SCAN+rVV10": [3.28, 3.28, -15.2, -9.3, -5.1], "optB88-vdW": [3.15, 3.15, -13.8, -8.1, -4.1], "RPBE": [1.33, 1.33, 5.6, 7.9, 9.5], "log10_prefactor": 19.6}], "H2*": [{"step": "H2* → H2(g)", "rev-vdW-DF2": [0.05, 0.05, 12.0, 12.0, 11.9], "r²SCAN+rVV10": [0.05, 0.05, 12.1, 12.0, 11.9], "optB88-vdW": [0.06, 0.06, 11.9, 11.9, 11.8], "RPBE": [-0.01, 0.0, 12.7, 12.5, 12.4], "log10_prefactor": 12.4}, {"step": "H2* → 2 H*", "values": "as above"}], "P(CH3)3*": [{"step": "P(CH3)3* → P(CH3)3(g)", "values": "as above"}, {"step": "P(CH3)3* → P(CH3)2* + CH3*", "rev-vdW-DF2": [-0.59, 1.73, -4.1, -1.0, 1.2], "r²SCAN+rVV10": [-0.48, 1.98, -6.8, -3.2, -0.7], "optB88-vdW": [-0.68, 1.69, -3.8, -0.7, 1.4], "RPBE": [-0.58, 1.86, -5.6, -2.2, 0.2], "bonds_at_the_saddle": "C–P 2.41 Å", "log10_prefactor": 14.2}], "(Cp)*": [{"step": "(Cp)* → cyclo[CCHCHCHCH]* + H*", "rev-vdW-DF2": [0.1, 1.41, -0.6, 1.7, 3.4], "r²SCAN+rVV10": [0.19, 1.52, -1.7, 0.8, 2.6], "optB88-vdW": [0.0, 1.41, -0.5, 1.8, 3.4], "RPBE": [0.16, 1.37, -0.2, 2.1, 3.7], "bonds_at_the_saddle": "C–H 1.66 Å", "log10_prefactor": 14.1}], "N(CH3)2*": [{"step": "N(CH3)2* → CH3NCH2* + H*", "values": "as above"}]}, "the_precursor_alone": {"about": "One dose and purge of the precursor on the clean face at 400 °C, in rev-vdW-DF2's simulation.", "gases_given_off_less_taken_up_per_nm2": {"Cu(P(CH3)3)Cp(g)": -15, "P(CH3)3(g)": 15, "AlCp(g)": 7.5, "CpH(g)": 4.0, "H2(g)": 1.3}, "left_on_each_nm2": {"Cu*": 8.2, "cyclo[CCCHCHCH]*": 3.3}, "one_of_its_routes": "Cu(P(CH3)3)Cp(g) → Cu(s) + 2/3 CpH(g) + P(CH3)3(g) + 1/3 cyclo[CCCHCHCH]*", "steps": [{"step": "Cu(P(CH3)3)Cp(g) → Cu(P(CH3)3)(Cp)*", "values": "as above"}, {"step": "Cu(P(CH3)3)(Cp)* → Cu(P(CH3)3)* + (Cp)*", "values": "as above"}, {"step": "Cu(P(CH3)3)* → Cu* + P(CH3)3*", "rev-vdW-DF2": [0.34, 0.83, 3.8, 5.4, 6.4], "r²SCAN+rVV10": [0.5, 0.99, 2.1, 4.0, 5.2], "optB88-vdW": [0.28, 0.77, 4.4, 5.8, 6.8], "RPBE": [0.43, 0.99, 2.1, 3.9, 5.2], "bonds_at_the_saddle": "Cu–P 3.75 Å", "log10_prefactor": 12.6}, {"step": "(Cp)* → cyclo[CCHCHCHCH]* + H*", "times": "1/3", "values": "as above"}, {"step": "cyclo[CCHCHCHCH]* → cyclo[CCCHCHCH]* + H*", "times": "1/3", "rev-vdW-DF2": [0.37, 1.75, -4.1, -1.1, 1.0], "r²SCAN+rVV10": [0.35, 1.67, -3.3, -0.4, 1.6], "optB88-vdW": [0.34, 1.86, -5.4, -2.1, 0.1], "RPBE": [0.5, 1.91, -5.8, -2.5, -0.2], "bonds_at_the_saddle": "C–H 1.76 Å", "log10_prefactor": 14.3}, {"step": "(Cp)* + H* → CpH*", "times": "2/3", "values": "as above"}, {"step": "CpH* → CpH(g)", "times": "2/3", "values": "as above"}, {"step": "P(CH3)3* → P(CH3)3(g)", "values": "as above"}, {"step": "Cu* → Cu(s)", "values": "as above"}]}, "by_thermodynamics": {"about": "Each reactant's most favourable overall reaction by itself or with the film, whatever its rate, among the calculated solids and this network's gases, by rev-vdW-DF2's free energy at 300 °C.", "Cu(P(CH3)3)Cp": {"reaction": "67/5 CuAl(s) + Cu(P(CH3)3)Cp(g) → 8/5 Cu9Al4(s) + 3/2 Al4C3(s) + AlP(s) + 7/2 CH4(g)", "electronic energy, and free energy at 200, 300 and 400 °C with each gas at 1 bar, in eV": {"rev-vdW-DF2": [-5.16, -6.55, -6.78, -7.01], "r²SCAN+rVV10": [-5.78, -7.17, -7.4, -7.63], "optB88-vdW": [-5.94, -7.33, -7.56, -7.79], "RPBE": [-3.46, -4.85, -5.08, -5.31]}, "agreement": "The functionals agree on the sign at 300 °C, where they differ by up to 2.48 eV, or 37% of its mean size."}, "Al(N(CH3)2)3": {"reaction": "72/5 CuAl(s) + [Al(N(CH3)2)3]2(g) → 8/5 Cu9Al4(s) + Al4C3(s) + 6 AlN(s) + 9 CH4(g)", "electronic energy, and free energy at 200, 300 and 400 °C with each gas at 1 bar, in eV": {"rev-vdW-DF2": [-17.94, -23.33, -24.26, -25.19], "r²SCAN+rVV10": [-19.57, -24.96, -25.89, -26.82], "optB88-vdW": [-19.13, -24.52, -25.45, -26.38], "RPBE": [-16.71, -22.1, -23.03, -23.96]}, "agreement": "The functionals agree on the sign at 300 °C, where they differ by up to 2.86 eV, or 12% of its mean size."}, "H2": "none"}, "decomposition_in_the_gas": {"method": "Single points in Gaussian bases in our DFT code, on PBE0-D3(BJ) structures, for the single steps that a search with the learned potential OrbMol-v2 found likeliest. Saddles have transition-state theory's rates, and bonds that break without one a ceiling, from rejoining at every collision. The rates are for 10 Pa of the vapour in 100 Pa of N2, and are forward ones alone, so less is lost where the products rejoin. Surfaces, chains and routes of several steps aren't counted, and can be far faster. Against 5 measured rates of silanes' and aluminium alkyls' eliminations at high pressure, the rates were off by a mean factor of 18.1 in ωB97M-V, 19.8 in PBE0-D3(BJ) and 86.0 in r²SCAN-D4. As free-energy barriers, in ωB97M-V, 8 differences between them of over 0.2 eV (0.68 on average) were 29% off, and 100% had the right sign. So ωB97M-V missed our pass mark (tenfold, with differences under 50% off and 85% right in sign). No transition metal's rate was checked, nor the slowing at low pressure. These rates aren't in the simulation.", "Cu(P(CH3)3)Cp": {"fastest_at_400_°C": "Cu(P(CH3)3)Cp → CuCp + P(CH3)3", "doubts": ["Some of these results are doubtful; see the notes after them."], "log10 of a ceiling on the calculated channels' forward rate per second at 200, 300 and 400 °C": {"ωB97M-V": [-5.2, -1.2, 1.6], "PBE0-D3(BJ)": [-7.0, -2.7, 0.3], "r²SCAN-D4": [-10.7, -5.7, -2.3], "ωB97M(2)": [-9.4, -4.7, -1.4], "CCSD(T)": [-8.1, -3.6, -0.4]}, "notes_on_the_results": {"doubts": ["ωB97M-V's energy of Cu(P(CH3)3)Cp → CuCp + P(CH3)3 is 26 kJ/mol below CCSD(T)'s 240 (both electronic), so the main value is unsure."]}}, "Al(N(CH3)2)3": {"fastest_at_400_°C": "Al(N(CH3)2)3 → AlH(N(CH3)2)2 + CH3NCH2", "doubts": ["These are the rates of the route through single Al(N(CH3)2)3 alone, and neither the vapour's rate nor a ceiling on it: at 300 °C it's mostly oligomers, which may decompose far faster by themselves.", "Some of these results are doubtful; see the notes after them."], "log10 of the calculated channels' forward rate per second at 200, 300 and 400 °C": {"ωB97M-V": [-10.5, -5.0, -1.2], "PBE0-D3(BJ)": [-9.6, -4.3, -0.5], "r²SCAN-D4": [-8.3, -3.2, 0.4], "ωB97M(2)": [-10.5, -5.0, -1.2], "CCSD(T)": [-10.8, -5.3, -1.4]}, "notes_on_the_results": {"doubts": ["The splitting of Al2(N(CH3)2)6 isn't counted as decomposition. In ωB97M-V, under 0.1% of the formula units in 10 Pa are single Al(N(CH3)2)3 at 100 °C, and 16.8% at 400 °C. The total lacks their reactions with each other, and the oligomers' own channels."]}}, "H2": {"fastest_at_400_°C": "H2 → 2 H", "log10 of a ceiling on the calculated channels' forward rate per second at 200, 300 and 400 °C": {"ωB97M-V": [-39.8, -31.6, -25.8], "PBE0-D3(BJ)": [-38.0, -30.1, -24.5], "r²SCAN-D4": [-39.4, -31.3, -25.6], "ωB97M(2)": [-39.8, -31.6, -25.8], "CCSD(T)": [-40.2, -31.9, -26.1]}}}}, "simulated_growth": {"about": "Simulated every 25 °C. Growth is the metal's atoms a nm² in the last cycle, and counts from 0.15. It's unlimited, as in chemical vapour deposition, if it's over 30 or if a dose of the precursor by itself still deposits over a quarter as much after 200 to 1,900 s of it, on the shared steps, which lack any traps or routes that this cycle's add. That deposit may then still be changing, by tenfold or more. What one reactant deposits otherwise is named at about that share, and etching is a net loss of the metal. Such rates assume an endless supply of gas. Self-limited growth needn't be saturated, since the cycle may clear the residues that stop a reactant by itself. A window is where growth is self-limited, the metal's share of the deposit is within 9 at.% of the film's, the precursor doesn't go on depositing with its residues, and no foreign solid is named. One is named only if it's favoured at the end of every dose (in unlimited growth, of the precursor's), among the elements and the incomplete set of compounds, nearly all binary, that were calculated. The face also has to hold over one atom a nm² of each of its foreign elements, even if only in whole ligands, so a solid may be favoured within a window too. Of several, the one that gains most for each of its atoms is named, though another may be more stable. Where the cycles swing, and no solid passes that test in all of them, one that passes it in over half of them is named. Wherever growth passed those tests as self-limited, up to five cycles were also run with the precursor's dose 100 times as long, and likewise with that of any co-reactant with Al or Zn. The precursor's part of a deposit is its metal, and that co-reactant's is all the rest. Unless that part was then under 4.5 atoms a nm², or under 7.5 times the usual growth, whole runs followed with the dose 10 and 100 times as long, and one that swings gives its mean. A rise from one length to the next is steep if each usual dose's length adds over 0.15 atoms a nm², and over a quarter of the usual growth. Growth doesn't count as self-limited where that part passes 45 atoms a nm² (80 for the precursor on a metal, with a co-reactant of Si or B, or with one of Al or Zn where the precursor alone deposits under 0.15) with or after a steep rise, even if it then levels off. Where the hundredfold dose gave under 45, but over 13.5 and over 22.5 times the usual growth, a dose 1,000 times as long was run too, which counts only if its own rise is steep. All those runs start from the clean face, which a longer dose can poison sooner, so a rise can be missed. The amounts are given up to 400 °C, and not for the further runs. All four functionals put every checked deposition from a halide, a carbonyl or RuO4 too far uphill, by about half of its enthalpy's mean size, so a lack of growth, or etching, may be false even where they agree.", "doubt": "As the precursor lands, a ligand already lets go of much of its hold on the metal, so its binding includes that, and its first barriers aren't those of the whole molecule. Whether a search finds such a form is partly chance, and can make similar precursors' binding differ by over 2 eV. The precursor's carbon has no sink in the model's main runs, so any that stays shuts the face, and limits the growth by assumption. A lack of deposition by the precursor alone, or a window's upper end, is therefore no sign that it's stable. In the other limit, if its carbon can also become graphite with no barrier, which may be too easy, the precursor alone first goes on depositing at 475 °C in rev-vdW-DF2. Only bare C atoms and chains become graphite, so any other fragments can jam the face, and delay that by over 100 K. In rev-vdW-DF2 at 125 to 400 °C a dose converts or removes nearly all of the main solid in the one layer within reach, so with a deeper reach it might go on.", "rev-vdW-DF2": {"outcomes": {"50 to 100 °C": "self-limited growth, off the film's composition", "125 to 175 °C": "growth, off the film's composition, with solid C favoured; a dose converts or removes nearly all of the main solid within reach, so the amounts may depend on that assumed depth; the co-reactant by itself, from the clean face, goes on depositing its own metal", "200 to 375 °C": "the cycles deposit an excess of the co-reactant's metal, off the film's composition, with solid C favoured; a dose converts or removes nearly all of the main solid within reach, so the amounts may depend on that assumed depth; the co-reactant by itself, from the clean face, goes on depositing its own metal", "400 to 450 °C": "unlimited growth, off the film's composition, with solid C favoured; a dose converts or removes nearly all of the main solid within reach, so the amounts may depend on that assumed depth; the co-reactant by itself, from the clean face, goes on depositing its own metal", "475 to 650 °C": "the cycles deposit an excess of the co-reactant's metal, off the film's composition; a dose converts or removes nearly all of the main solid within reach, so the amounts may depend on that assumed depth; the co-reactant by itself, from the clean face, goes on depositing its own metal"}, "°C": [100, 150, 200, 250, 300, 350, 400], "Cu in a cycle": [5.2, 6.4, 23, 27, 30, 30, 30], "Al in a cycle": [0.41, 3.8, 85, 16000, 180000, 1200000, 5600000], "Cu from the precursor alone, with no sink for its carbon": [0, 0.0064, 0, 0.013, 0, 0, 0], "Cu from the precursor alone, if its residues can form solids, and its carbon graphite, with no barrier": [0, 0.0064, 0, 0.013, 0, 0, 0.012], "atoms from Al(N(CH3)2)3 alone, in one dose after a long exposure of the clean face": [0.46, 34, 1100, 17000, 180000, 1200000, 5600000], "still_changing_in_the_last_cycle": "150 and 200 to 225 °C", "C left in broken ligands by its first dose": [0.0089, 0.82, 11, 16, 16, 16, 16]}, "r²SCAN+rVV10": {"outcomes": {"50 °C": "no growth of CuAl", "75 to 100 °C": "self-limited growth, off the film's composition", "125 to 150 °C": "self-limited growth, off the film's composition, with solid AlN favoured", "175 °C": "self-limited growth, off the film's composition, with solid C favoured", "200 °C": "growth, off the film's composition, with solid C favoured; a dose converts or removes nearly all of the main solid within reach, so the amounts may depend on that assumed depth; the co-reactant by itself, from the clean face, goes on depositing its own metal", "225 °C": "growth, with solid C favoured; a dose converts or removes nearly all of the main solid within reach, so the amounts may depend on that assumed depth; the co-reactant by itself, from the clean face, goes on depositing its own metal", "250 °C": "growth, off the film's composition, with solid C favoured; a dose converts or removes nearly all of the main solid within reach, so the amounts may depend on that assumed depth; the co-reactant by itself, from the clean face, goes on depositing its own metal", "275 to 350 °C": "the cycles deposit an excess of the co-reactant's metal, off the film's composition, with solid C favoured; a dose converts or removes nearly all of the main solid within reach, so the amounts may depend on that assumed depth; the co-reactant by itself, from the clean face, goes on depositing its own metal", "375 to 650 °C": "the cycles deposit an excess of the co-reactant's metal, off the film's composition; a dose converts or removes nearly all of the main solid within reach, so the amounts may depend on that assumed depth; the co-reactant by itself, from the clean face, goes on depositing its own metal"}, "°C": [100, 150, 200, 250, 300, 350, 400], "Cu in a cycle": [4.2, 5.1, 4.5, 17, 25, 27, 26], "Al in a cycle": [0, 0.1, 1.9, 43, 1200, 13000, 100000], "Cu from the precursor alone, with no sink for its carbon": [0, 0.015, 0.019, 0, 0, 0, 0], "Cu from the precursor alone, if its residues can form solids, and its carbon graphite, with no barrier": [0, 0.015, 0.019, 0, 0, 0, 0.022], "atoms from Al(N(CH3)2)3 alone, in one dose after a long exposure of the clean face": [0, 0.042, 2.3, 69, 1200, 13000, 100000], "C left in broken ligands by its first dose": [0, 0.045, 1.9, 12, 16, 16, 16], "at_50_°C_where_the_cycles_give_no_growth": {"left_on_each_nm2": {"(Cp)*": 3.0, "Al(N(CH3)2)3*": 1.8, "Cu*": 0.95, "CH3NCH*": 0.32}, "most_limiting_step": "Al(N(CH3)2)3* → Al(N(CH3)2)2* + N(CH3)2*, in the dose and purge of Al(N(CH3)2)3. Its barrier on the bare face is 1.09 eV. Made ten times faster both ways, it raises the growth a few cycles later from 0.12 to 0.87, the most of 10 tried that pile up no residue. Over the last 20 of 200 more cycles the mean growth is 0.88 with that haste, and 0.12 without."}}, "optB88-vdW": {"outcomes": {"50 to 75 °C": "self-limited growth, off the film's composition", "100 °C": "self-limited growth, off the film's composition, with solid AlN favoured", "125 °C": "growth, off the film's composition, with solid C favoured; a dose converts or removes nearly all of the main solid within reach, so the amounts may depend on that assumed depth; the co-reactant by itself, from the clean face, goes on depositing its own metal", "150 °C": "growth, with solid C favoured; a dose converts or removes nearly all of the main solid within reach, so the amounts may depend on that assumed depth; the co-reactant by itself, from the clean face, goes on depositing its own metal", "175 °C": "growth, off the film's composition, with solid C favoured; a dose converts or removes nearly all of the main solid within reach, so the amounts may depend on that assumed depth; the co-reactant by itself, from the clean face, goes on depositing its own metal", "200 to 325 °C": "the cycles deposit an excess of the co-reactant's metal, off the film's composition, with solid C favoured; a dose converts or removes nearly all of the main solid within reach, so the amounts may depend on that assumed depth; the co-reactant by itself, from the clean face, goes on depositing its own metal", "350 to 550 °C": "unlimited growth, off the film's composition, with solid C favoured; a dose converts or removes nearly all of the main solid within reach, so the amounts may depend on that assumed depth; the co-reactant by itself, from the clean face, goes on depositing its own metal", "575 to 650 °C": "the cycles deposit an excess of the co-reactant's metal, off the film's composition; a dose converts or removes nearly all of the main solid within reach, so the amounts may depend on that assumed depth; the co-reactant by itself, from the clean face, goes on depositing its own metal"}, "°C": [100, 150, 200, 250, 300, 350, 400], "Cu in a cycle": [5.8, 11, 26, 28, 27, 30, 31], "Al in a cycle": [0.27, 11, 120, 940, 110000, 840000, 3600000], "Cu from the precursor alone, with no sink for its carbon": [0, 0, 0, 0, 0.0051, 0.0067, 0], "Cu from the precursor alone, if its residues can form solids, and its carbon graphite, with no barrier": [0, 0, 0, 0, 0.0052, 0.0099, 0], "atoms from Al(N(CH3)2)3 alone, in one dose after a long exposure of the clean face": [0.57, 44, 210, 2000, 72000, 840000, 3600000], "atoms a nm² in a cycle with longer doses of Al(N(CH3)2)3": {"100 °C": {"times as long": [1, 10, 100], "Cu": [5.8, 8.0, 22], "Al": [0.27, 3.5, 44]}}, "still_changing_in_the_last_cycle": "150 and 225 °C", "where_the_layer_swings_from_cycle_to_cycle_so_that_the_last_ones'_mean_is_given": "175 °C", "C left in broken ligands by its first dose": [0.01, 0.92, 12, 16, 16, 16, 16]}, "RPBE": {"outcomes": {"50 °C": "self-limited growth", "75 to 100 °C": "growth, off the film's composition; the co-reactant by itself, from the clean face, goes on depositing its own metal", "125 to 650 °C": "the cycles deposit an excess of the co-reactant's metal, off the film's composition; a dose converts or removes nearly all of the main solid within reach, so the amounts may depend on that assumed depth; the co-reactant by itself, from the clean face, goes on depositing its own metal"}, "°C": [100, 150, 200, 250, 300, 350, 400], "Cu in a cycle": [4.2, 16, 20, 21, 21, 21, 21], "Al in a cycle": [16, 890, 12000, 76000, 180000, 100000, 39000], "Cu from the precursor alone, with no sink for its carbon": [0.005, 0.0086, 0, 0, 0.019, 0, 0], "Cu from the precursor alone, if its residues can form solids, and its carbon graphite, with no barrier": [0.005, 0.0086, 0, 0, 0.019, 0, 0], "atoms from Al(N(CH3)2)3 alone, in one dose after a long exposure of the clean face": [20, 910, 12000, 76000, 180000, 100000, 39000], "C left in broken ligands by its first dose": [0, 0.6, 4.8, 7.0, 7.0, 6.0, 5.7]}, "rev-vdW-DF2, if every adsorbate crowds every other": {"50 to 100 °C": "no growth of CuAl", "125 to 150 °C": "self-limited growth, off the film's composition", "175 °C": "self-limited growth, off the film's composition, with solid C favoured", "200 °C": "growth, off the film's composition, with solid C favoured; the co-reactant by itself, from the clean face, goes on depositing its own metal", "225 °C": "growth, off the film's composition, with solid C favoured; a dose converts or removes nearly all of the main solid within reach, so the amounts may depend on that assumed depth; the co-reactant by itself, from the clean face, goes on depositing its own metal", "250 °C": "self-limited growth, off the film's composition, with solid C favoured; a dose converts or removes nearly all of the main solid within reach, so the amounts may depend on that assumed depth", "275 °C": "self-limited growth, with solid C favoured; a dose converts or removes nearly all of the main solid within reach, so the amounts may depend on that assumed depth", "300 °C": "growth, with solid C favoured; a dose converts or removes nearly all of the main solid within reach, so the amounts may depend on that assumed depth; the deposit rises steeply with a longer dose of Al(N(CH3)2)3, to several layers", "325 °C": "growth, off the film's composition, with solid C favoured; a dose converts or removes nearly all of the main solid within reach, so the amounts may depend on that assumed depth; the co-reactant by itself, from the clean face, goes on depositing its own metal", "350 to 375 °C": "the cycles deposit an excess of the co-reactant's metal, off the film's composition, with solid C favoured; a dose converts or removes nearly all of the main solid within reach, so the amounts may depend on that assumed depth; the co-reactant by itself, from the clean face, goes on depositing its own metal", "400 to 550 °C": "unlimited growth, off the film's composition, with solid C favoured; a dose converts or removes nearly all of the main solid within reach, so the amounts may depend on that assumed depth; the co-reactant by itself, from the clean face, goes on depositing its own metal", "575 to 650 °C": "the cycles deposit an excess of the co-reactant's metal, off the film's composition; a dose converts or removes nearly all of the main solid within reach, so the amounts may depend on that assumed depth; the co-reactant by itself, from the clean face, goes on depositing its own metal"}}, "one_simulated_cycle": {"about": "Cycle 100 of rev-vdW-DF2's simulation at 75 °C, on each nm². Only the largest amounts are given.", "doses": [{"dose": "Cu(P(CH3)3)Cp", "gases_given_off_less_taken_up": {"Cu(P(CH3)3)Cp(g)": -6.4, "P(CH3)3(g)": 6.4, "CH3NCH2(g)": 2.4, "CpH(g)": 1.1, "Al(N(CH3)2)2Cp(g)": 0.63, "AlCp(g)": 0.0099}, "left_after_its_purge": {"Cu*": 8.1, "(Cp)*": 3.2, "Al(N(CH3)2)2(Cp)*": 1.5}, "change_in_solids": {"Cu(s)": 6.4, "Cu3Al(s)": -0.022}}, {"dose": "Al(N(CH3)2)3", "gases_given_off_less_taken_up": {"CpH(g)": 3.0, "Al(N(CH3)2)2Cp(g)": 1.5, "[Al(N(CH3)2)3]2(g)": -1.1, "CH3NCH2(g)": 0.052, "H2(g)": 0.028, "AlH(N(CH3)2)2(g)": 0.0064}, "left_after_its_purge": {"Cu*": 8.1, "CH3NCH*": 1.6, "AlH(N(CH3)2)2*": 1.1, "Al(N(CH3)2)2*": 1.0, "CH3NCH2*": 0.74, "(Cp)*": 0.2}, "change_in_solids": {"Cu(s)": -0.26, "Cu3Al(s)": 0.081}}, {"dose": "H2", "gases_given_off_less_taken_up": {"H2(g)": -0.9, "CpH(g)": 0.18, "HN(CH3)2(g)": 0.028}, "left_after_its_purge": {"Cu*": 8.1, "AlH(N(CH3)2)2*": 1.7, "CH3NCH2*": 1.6, "CH3NCH*": 0.81, "Al(N(CH3)2)2*": 0.36, "H*": 0.12}, "change_in_solids": {"Cu(s)": -0.11, "Cu3Al(s)": 0.034}}]}, "simulated_window_up_to_400_°C": {"rev-vdW-DF2": "none", "r²SCAN+rVV10": "none", "optB88-vdW": "none", "RPBE": "50 °C", "agreement": "The functionals disagree on whether there is one.", "rev-vdW-DF2, if every adsorbate crowds every other": "none", "what the precursor's own deposition leaves of each window if its carbon can also become graphite with no barrier": {"RPBE": "50 °C"}, "self-limited growth, without the window's other conditions": {"rev-vdW-DF2": "50 to 100 °C", "r²SCAN+rVV10": "75 to 175 °C", "optB88-vdW": "50 to 100 °C", "RPBE": "50 °C"}}}